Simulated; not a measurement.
{"formula": "LaNb2Co9", "space_group": "R-3m", "property": "electric field gradients and quadrupole couplings", "method": {"name": "r²SCAN", "program": "dft", "known_error": "In our tests on 74 crystals, none a known magnet or with a U, 83 quadrupole couplings lay typically 10% from the measured ones, but small ones can be far off, and in four salts with nearly degenerate d orbitals Fe's Mössbauer splittings were mostly 1.6 to 3 times too large."}, "notes": ["The gradients are for atoms at rest. Vzz is the tensor's principal value of largest size. A coupling is the size of eQVzz/h, for the isotope's tabulated quadrupole moment Q (Stone, IAEA, INDC(NDS)-0833, 2021). A site's number counts its element's sites in the structure's order.", "The gradients are those of the magnetic state, whose order, uneven filling of the orbitals or slight distortion can give a site a gradient or an asymmetry that the structure's symmetry forbids. Where it makes a site's atoms differ, the largest is given. An NQR line leaves out the hyperfine field of that order, which would split it.", "The remaining notes are on the crystal's structure and ground state.", "r²SCAN puts the magnetic metals Cr, Fe and Co too low in energy beside many of their compounds, so one that has been made can seem unstable, most of all where that element is among its competing phases.", "r²SCAN can give a metal moments that are too large, or that the real one lacks, and can choose the wrong order."], "caution": "Some of these results are doubtful; see the notes after them.", "structure": {"cell": {"a": 4.892, "c": 23.665}, "sites": [["La", "3a", 0, 0, 0], ["Nb", "6c", 0, 0, 0.1464], ["Co", "3b", 0, 0, 0.5], ["Co", "6c", 0, 0, 0.3314], ["Co", "18h", 0.1653, 0.8347, 0.2468]], "relaxed_in": "r²SCAN", "starting_structure": "a guess, made by putting other elements into a known structure and scaling its cell"}, "values": {"sites": {"La": {"Vzz_1e21_V_per_m2": 0.58, "asymmetry": 0.0, "isotope": "139La", "quadrupole_coupling_size_MHz": 2.87, "highest_NQR_line_MHz": 0.616}, "Nb": {"Vzz_1e21_V_per_m2": 6.64, "asymmetry": 0.0, "Vzz_axis": "along c", "isotope": "93Nb", "quadrupole_coupling_size_MHz": 51.4, "highest_NQR_line_MHz": 8.57}, "Co1": {"Vzz_1e21_V_per_m2": -3.3, "asymmetry": 0.0, "isotope": "59Co", "quadrupole_coupling_size_MHz": 33.6, "highest_NQR_line_MHz": 7.19}, "Co2": {"Vzz_1e21_V_per_m2": -3.43, "asymmetry": 0.0, "isotope": "59Co", "quadrupole_coupling_size_MHz": 34.9, "highest_NQR_line_MHz": 7.47}, "Co3": {"Vzz_1e21_V_per_m2": -4.12, "asymmetry": 0.81, "isotope": "59Co", "quadrupole_coupling_size_MHz": 41.9, "highest_NQR_line_MHz": 8.35}}}, "ground_state": {"method": "r²SCAN", "program": "dft", "energy_above_hull_meV_per_atom": 91, "magnetic_order": "ferromagnetic"}, "notes_on_the_results": {"notes": ["By Löwdin's projections, Nb's d orbitals hold 4.43 electrons, and dxy + dx²−y² − (dxz + dyz)/2 − dz² is +0.14, with z along the axis of Vzz. These counts move charge from anions to cations, so they compare only between sites with like neighbours, and to about 0.03 electron. A positive imbalance makes Vzz more positive, but uneven p orbitals, which aren't counted, often outweigh it.", "At La, Co1, Co2 and Co3, a coarser mesh of k-points may change the gradient by up to a quarter, or by 0.04 × 10²¹ V/m² where it is small.", "Where the asymmetry is near 1, Vzz's sign and axis say little."]}, "run_times": {"this_property": ["r²SCAN single point with electric field gradients, 2 runs (12 atoms, spin-polarised): 28 s (500 k-points) and 84 s (1,323 k-points) on 16 vCPUs.", "r²SCAN single point (12 atoms, 500 k-points, spin-polarised): 30 s on 16 vCPUs (AMD EPYC).", "Together these used 38 vCPU-minutes."]}}